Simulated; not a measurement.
{"formula": "AgGaSe2", "space_group": "I-42d", "property": "relaxed structure and ground state", "method": {"name": "rev-vdW-DF2", "program": "VASP 6.6.1", "in_general": "The crystal is relaxed with density functional theory in VASP, a plane-wave PAW code, using rev-vdW-DF2, a nonlocal van der Waals functional, with spin. DFT starts from a learned potential's guess (PET-MAD or PET-OMat) where that lies near the starting structure, and from the starting structure too where the guess goes far. A few collinear magnetic orders are tried wherever a moment survives, and the relaxation keeps the starting symmetry unless such an order lowers it. All this is at 0 K, for perfectly ordered crystals, without zero-point energy, spin–orbit coupling or a Hubbard U. VASP gives the energies, forces and stresses, and our own optimiser moves the atoms and the cell, with the stress corrected for the finite cutoff."}, "structure": {"cell": {"a": 6.003, "c": 11.179}, "sites": [["Ag", "4a", 0, 0, 0], ["Ga", "4b", 0, 0, 0.5], ["Se", "8d", 0.2768, 0.25, 0.125]], "relaxed_in": "rev-vdW-DF2", "starting_structure": "a measured one from the Crystallography Open Database", "before_relaxation": {"space_group": "I-42d", "cell": {"a": 5.973, "c": 10.88}, "sites": [["Ag", "4a", 0, 0, 0], ["Ga", "4b", 0, 0, 0.5], ["Se", "8d", 0.27, 0.25, 0.125]]}}, "values": {"volume_Å3_per_atom": 25.18, "density_g_per_cm3": 5.53, "formation_energy_eV_per_atom": -0.402, "band_gap_eV": 0.13, "least_direct_gap_eV": 0.13, "magnetic_order": "none"}, "measured": ["Measured at an unlisted temperature: a = 5.973 Å and c = 10.880 Å (Hahn et al., Zeitschrift für anorganische und allgemeine Chemie, 1953; COD 1509351). The relaxed volume is 3.8% larger. In the measured cell, the relaxed fractional coordinates put every atom within 0.05 Å of its measured place."], "notes_on_the_results": {"notes": ["Relaxed AgGaSe₂: space group I-42d, 8 atoms in the primitive cell, 25.18 Å³ per atom, 5.53 g/cm³", "Neighbours: Ag has 4 Se at 2.64 Å [AgSe₄ tetrahedron, angles 106 to 116°]. Ga has 4 Se at 2.45 Å [GaSe₄ tetrahedron]. Se has 2 Ga at 2.45 Å and 2 Ag at 2.64 Å.", "Formation energy: −0.402 eV per atom, from fcc Ag (space group Fm-3m), α-Ga (space group Cmce) and trigonal Se (space group P3_121).", "Magnetism: no moments survive from a start with parallel spins.", "Band gap (rev-vdW-DF2): 0.13 eV, direct, at Γ."]}, "run_times": {"this_calculation": ["VASP, rev-vdW-DF2 single point, 3 runs (8 atoms): from 25 s (3×3×3 k-mesh, spin-polarised, light settings) to 85 s (5×5×5 k-mesh) on 16 vCPUs (AMD EPYC), summing to 2.9 min.", "The learned potential PET-OMat, finite-difference Hessian to precondition DFT's relaxation (8 atoms): 7 s on 4 vCPUs (AMD EPYC).", "VASP, rev-vdW-DF2 relaxation (8 atoms, 75 k-points, 3 steps): 70 s on 16 vCPUs (AMD EPYC).", "VASP, rev-vdW-DF2 single point with band energies (8 atoms, 5×5×5 k-mesh, bands at 76 k-points): 75 s on 16 vCPUs (AMD EPYC).", "Together these used 86 vCPU-minutes."]}}